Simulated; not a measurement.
{"formula": "In4(P2S6)3", "space_group": "P2_1/c", "property": "relaxed structure and ground state", "method": {"name": "r²SCANh", "program": "dft", "in_general": "The crystal is relaxed with density functional theory in a plane-wave PAW code, using r²SCANh, a hybrid of r²SCAN with a tenth of exact exchange, with spin. DFT starts from a learned potential's guess (PET-MAD or PET-OMat) where that lies near the starting structure, and from the starting structure too where the guess goes far. A few collinear magnetic orders are tried wherever a moment survives, and the relaxation keeps the starting symmetry unless such an order lowers it. All this is at 0 K, for perfectly ordered crystals, without zero-point energy, spin–orbit coupling, a Hubbard U or long-range dispersion forces. Here r²SCAN relaxes each crystal first and searches its magnetic orders. r²SCANh then relaxes it again on a coarser k-mesh, and its energy is corrected to the usual mesh by the change that r²SCAN shows between the two. That leaves an error of about 2 meV per atom in an insulator, and up to 20 in a metal. Where both functionals give a crystal no moments and a gap of over 0.15 eV, and r²SCAN shows that the coarser mesh displaces its structure, that is corrected in the same way."}, "notes": ["Its formula, as written here, counts as 2 formula units."], "structure": {"cell": {"a": 7.095, "b": 10.585, "c": 18.349, "beta": 106.76}, "sites": [["In", "4e", 0.0004, 0.1492, 0.3242], ["In", "4e", 0.0024, 0.179, 0.0103], ["P", "4e", 0.163, 0.008, 0.853], ["P", "4e", 0.1634, 0.5129, 0.6849], ["P", "4e", 0.1633, 0.0038, 0.5151], ["S", "4e", 0.2359, 0.5049, 0.5835], ["S", "4e", 0.2383, 0.5084, 0.9182], ["S", "4e", 0.236, 0.1729, 0.9141], ["S", "4e", 0.2475, 0.0145, 0.7578], ["S", "4e", 0.2412, 0.6567, 0.08], ["S", "4e", 0.2487, 0.6504, 0.414], ["S", "4e", 0.2476, 0.6734, 0.7427], ["S", "4e", 0.2505, 0.1461, 0.2445], ["S", "4e", 0.2495, 0.1552, 0.5829]], "relaxed_in": "r²SCANh", "starting_structure": "a measured one from the Crystallography Open Database", "before_relaxation": {"space_group": "P2_1/c", "cell": {"a": 6.842, "b": 10.528, "c": 18.266, "beta": 107.67}, "sites": [["In", "4e", 0.0017, 0.1505, 0.3237], ["In", "4e", 0.0024, 0.1801, 0.012], ["P", "4e", 0.1702, 0.008, 0.8538], ["P", "4e", 0.1697, 0.5129, 0.6851], ["P", "4e", 0.1706, 0.0023, 0.5161], ["S", "4e", 0.2454, 0.5045, 0.5837], ["S", "4e", 0.2462, 0.5104, 0.918], ["S", "4e", 0.2476, 0.1735, 0.9162], ["S", "4e", 0.2523, 0.0173, 0.7567], ["S", "4e", 0.2518, 0.6574, 0.0814], ["S", "4e", 0.259, 0.6532, 0.4138], ["S", "4e", 0.2588, 0.674, 0.7457], ["S", "4e", 0.261, 0.149, 0.2445], ["S", "4e", 0.2622, 0.155, 0.5847]]}}, "values": {"volume_Å3_per_atom": 23.56, "density_g_per_cm3": 3.08, "formation_energy_eV_per_atom": -0.505, "band_gap_eV": 2.53, "least_direct_gap_eV": 2.57, "magnetic_order": "none"}, "measured": ["Measured at an unlisted temperature: a = 6.842 Å, b = 10.528 Å, c = 18.266 Å and β = 107.67° (Diehl and Carpentier, Acta Crystallographica B 34, 1097, 1978; COD 2106499). The relaxed volume is 5.2% larger. In the measured cell, the relaxed fractional coordinates put every atom within 0.09 Å of its measured place."], "notes_on_the_results": {"notes": ["Relaxed In₄(P₂S₆)₃ (its formula unit is taken as In₂P₃S₉): space group P2_1/c, 56 atoms in the primitive cell, 23.56 Å³ per atom, 3.08 g/cm³", "Neighbours: In1 and In2 have 6 S at 2.57 to 2.79 Å [InS₆ octahedron, angles 80 to 106°]. P1, P2 and P3 have 3 S at 2.00 to 2.07 Å and 1 P at 2.22 Å. S1, S3 and S5 have 1 P at 2.06 to 2.07 Å and 2 In at 2.66 to 2.79 Å. S2, S4, S6, S7, S8 and S9 have 1 P at 2.00 to 2.01 Å and 1 In at 2.57 to 2.63 Å (P–S–In 99 to 108°). The shortest In–In distance is 3.81 Å.", "The strongest bonds, judged by their lengths, form layers, and the shortest contact between those is S–S at 3.96 Å.", "Formation energy: −0.505 eV per atom, from tetragonal In (space group I4/mmm), black P (space group Cmce; measured enthalpies usually start from red P or else from white P, which lies higher) and orthorhombic S₈ (space group Fddd).", "Magnetism: no moments.", "r²SCAN had relaxed the crystal to 23.64 Å³ per atom.", "Band gap (r²SCANh): 2.53 eV, indirect, from the zone-boundary point k = (0.5, 0, 0) to Γ. The least direct gap is 2.57 eV, at Γ. On this structure r²SCAN's gap is 1.92 eV, and its least direct gap is 1.96 eV. Here k is in the reciprocal axes of the conventional cell."]}, "run_times": {"this_calculation": ["The learned potential PET-MAD, first guess at the structure, which DFT may not use (56 atoms): 12 s on 4 vCPUs (Intel Xeon).", "r²SCAN single point, 3 runs (56 atoms): from 9 s (6 k-points) to 27 s (36 k-points) on 16 vCPUs (AMD EPYC), summing to 58 s.", "r²SCAN relaxation, 2 runs (56 atoms): 40 s (36 k-points, 2 steps) and 58 s (12 k-points, 9 steps) on 16 vCPUs.", "r²SCANh relaxation (56 atoms, 6 k-points, 6 steps): 2.0 min on 32 vCPUs (AMD EPYC).", "r²SCAN single point with band energies, 2 runs (56 atoms, 12 k-points): 17 s (bands at 10 k-points) and 50 s (bands at 34 k-points) on 16 vCPUs.", "r²SCANh single point with band energies (56 atoms, 4 k-points, bands at 2 k-points): 2.2 min on 32 vCPUs (Intel Xeon).", "Together these used 3.2 vCPU-hours."]}}